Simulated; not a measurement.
{"formula": "MnRhO4", "space_group": "I4_1md", "property": "orbital make-up of the electronic states", "method": {"name": "r²SCAN+U (U = 1.7 eV on Mn), with Löwdin's projections of the states", "program": "our DFT code", "known_error": "In our tests on eleven compounds of Cr to Ni, VASP's U, which acts on other orbitals than our DFT code's, gave the d states 1 to 9 points more of the valence edge, in one made the lowest empty state another band's, and moved the d states' centre up by up to 0.4 eV and the anion's p down by up to 0.6 in the five where those were compared, while another choice of orbitals often changes a share by 10 to 60% of itself."}, "notes": ["Our DFT code projects the states on free atoms' orbitals, made orthogonal by Löwdin's method, and our own script averages over energy, so counts and shares are approximate.", "A shell's centre is the mean energy of the middle 80% of its filled states, over all its element's atoms, and its marks are the means around their 10% and 90% points. Its count includes its share of the bonds, so a formally empty shell has one too.", "What a shell has below the lowest energy that is counted, as in the 2s bands of N, O and F, is left out, so its count can be short.", "Energies are from the Fermi level, and states are counted down to −12 eV. A shell may have gaps between its marks, so its centre is a mean and needn't be a level. Weight in a distant band can pull a mark far out, and the centre too.", "The U lowers the filled states of the shell that it acts on and raises the empty ones, so these figures depend on its size.", "Densities of states are of both spins, and are converged to about 5%, except beside narrow peaks and in dips. Those at the Fermi level are averaged over about 0.1 eV, so beside a steep edge they take in its tail.", "The rest of the states lies in shells that aren't named, such as most elements' outer s, or in no orbital, as between the atoms. Most metals' empty p shells aren't projected on, so their neighbours' counts and shares take in part of that weight.", "The remaining notes are on the crystal's structure and ground state.", "r²SCAN+U can choose the wrong magnetic order, or give one to a crystal that really has none."], "caution": "The crystal's structure or ground state is in some doubt; see the notes after the results.", "structure": {"cell": {"a": 6.297, "c": 5.968}, "sites": [["Mn", "4a", 0, 0, 0], ["Rh", "4a", 0, 0, 0.5006], ["O", "8b", 0, 0.196, 0.2401], ["O", "8b", 0, 0.1943, 0.7579]], "relaxed_in": "r²SCAN+U (U = 1.7 eV on Mn)", "starting_structure": "a calculated one from the Alexandria database"}, "values": {"filled_shells": {"Mn 3d": {"electrons_per_atom": 4.8, "centre_eV": -4.94, "lower_mark_eV": -7.1, "upper_mark_eV": -2.2}, "Rh 4d": {"electrons_per_atom": 6.9, "centre_eV": -3.63, "lower_mark_eV": -7.2, "upper_mark_eV": -0.7}, "O 2p": {"electrons_per_atom": 4.9, "centre_eV": -4.2, "lower_mark_eV": -7.1, "upper_mark_eV": -1.3}}, "states_at_the_fermi_level_per_eV_per_atom": 0.12, "mean_states_per_eV_per_atom_in_ranges_from_the_fermi_level": {"−1.5 to 0 eV": 0.51, "−0.3 to 0 eV": 0.19, "0 to 0.3 eV": 0.1, "0 to 1.5 eV": 0.23}, "shares_at_the_fermi_level_percent": {"O 2p": 52, "Rh 4d": 40, "Mn 3d": 6, "the rest": 2}, "states_at_the_fermi_level_per_eV_per_atom_of_its_element": {"Mn 3d": 0.045, "Rh 4d": 0.28, "O 2p": 0.09}}, "ground_state": {"method": "r²SCAN+U", "program": "our DFT code", "energy_above_hull_meV_per_atom": 22, "magnetic_order": "ferrimagnetic"}, "notes_on_the_results": {"notes": ["Within 1.5 eV of the Fermi level the density of states, per eV and atom and averaged over about 0.1 eV, is highest (1.03) at the lower end of that range. Within 1.5 eV of the Fermi level it is lowest (0.090) at +0.15 eV.", "The remaining notes are on the crystal's structure and ground state.", "The electrons with a U may settle in several states, and this is the lowest that a search found in this cell.", "The crystal comes out as a metal with its U, which suits insulators: a U favours moments, and an order of charges or orbitals that would open a gap can be missed.", "The ground state leaves out spin–orbit coupling, which is strong on Rh, and can change or remove the moments, and with them the order and any gap."]}, "run_times": {"this_property": ["Our DFT code, r²SCAN+U single point with density of states (12 atoms, 8×8×8 k-mesh, 15×15×15 k-mesh for the density of states, spin-polarised): 62 s on 16 vCPUs (AMD EPYC)."]}}